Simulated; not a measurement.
{"formula": "C8H11N5", "space_group": "P-1", "property": "orbital make-up of the electronic states", "method": {"name": "r²SCAN+rVV10, with Löwdin's projections of the states", "program": "our DFT code", "known_error": "In our tests on 61 crystals, our DFT code and VASP agreed within 0.05 eV on a centre and 1 point on a share nine times in ten, but another choice of orbitals often changes a share by 10 to 60% of itself, and typically moves a centre by 0.1 eV, or by 0.3 for an early metal's d and 0.7 for a metal's p."}, "notes": ["Our DFT code projects the states on free atoms' orbitals, made orthogonal by Löwdin's method, and our own script averages over energy, so counts and shares are approximate.", "A shell's centre is the mean energy of the middle 80% of its filled states, over all its element's atoms, and its marks are the means around their 10% and 90% points. Its count includes its share of the bonds, so a formally empty shell has one too.", "What a shell has below the lowest energy that is counted, as in the 2s bands of N, O and F, is left out, so its count can be short.", "Energies are from the valence-band top, and states are counted down to −12 eV. A shell may have gaps between its marks, so its centre is a mean and needn't be a level. Weight in a distant band can pull a mark far out, and the centre too.", "The shares of the highest filled and the lowest empty state are means over any states that are degenerate with them. Those within 0.3 eV can differ, since a flatter band nearby can outweigh that state.", "The rest of the states lies in shells that aren't named, such as most elements' outer s, or in no orbital, as between the atoms.", "The remaining notes are on the crystal's structure and ground state.", "r²SCAN makes azides too stable beside N₂. So an azide can seem stable though the real one would release energy by giving off N₂.", "In a crystal of molecules, the gap in r²SCAN+rVV10 was typically 35 to 45% narrower than by G₀W₀ in our tests."], "structure": {"cell": {"a": 6.808, "b": 8.195, "c": 8.423, "alpha": 69.37, "beta": 88.05, "gamma": 80.8}, "sites": [["C", "2i", 0.1161, 0.1871, 0.5108], ["C", "2i", 0.1226, 0.3594, 0.3845], ["C", "2i", 0.1278, 0.5049, 0.2822], ["C", "2i", 0.1382, 0.6796, 0.1618], ["C", "2i", 0.2549, 0.5331, 0.9528], ["C", "2i", 0.2841, 0.8155, 0.8757], ["C", "2i", 0.3485, 0.759, 0.7461], ["C", "2i", 0.377, 0.4692, 0.6984], ["H", "2i", 0.035, 0.8267, 0.4431], ["H", "2i", -0.0094, 0.7601, 0.1282], ["H", "2i", 0.167, 0.084, 0.4575], ["H", "2i", 0.2171, 0.1642, 0.6174], ["H", "2i", 0.2302, 0.7478, 0.2139], ["H", "2i", 0.2289, 0.3999, 0.0251], ["H", "2i", 0.2618, 0.5005, 0.6008], ["H", "2i", 0.2787, 0.9406, 0.8931], ["H", "2i", 0.3854, 0.3323, 0.7824], ["H", "2i", 0.4059, 0.8268, 0.6235], ["H", "2i", 0.5196, 0.4912, 0.6397], ["N", "2i", 0.227, 0.6729, 1.0021], ["N", "2i", 0.2565, 0.1237, 0.0629], ["N", "2i", 0.3233, 0.0176, 0.1921], ["N", "2i", 0.3294, 0.5834, 0.7976], ["N", "2i", 0.3901, 0.91, 0.3205]], "relaxed_in": "r²SCAN+rVV10", "starting_structure": "a measured one from the Crystallography Open Database"}, "values": {"filled_shells": {"C 2p": {"electrons_per_atom": 2.8, "centre_eV": -5.68, "lower_mark_eV": -9.5, "upper_mark_eV": -1.8}, "H 1s": {"electrons_per_atom": 0.6, "centre_eV": -6.57, "lower_mark_eV": -9.8, "upper_mark_eV": -3.7}, "N 2p": {"electrons_per_atom": 3.1, "centre_eV": -4.82, "lower_mark_eV": -9.1, "upper_mark_eV": -0.1}}, "shares_within_0.3_eV_of_the_valence_band_top_percent": {"N 2p": 95, "C 2p": 3, "the rest": 2}, "shares_within_0.3_eV_of_the_conduction_band_bottom_percent": {"C 2p": 54, "N 2p": 35, "H 1s": 4, "the rest": 7}, "shares_of_the_highest_filled_state_percent": {"N 2p": 95, "C 2p": 4, "the rest": 1}, "shares_of_the_lowest_empty_state_percent": {"C 2p": 53, "N 2p": 36, "H 1s": 4, "the rest": 6}}, "ground_state": {"method": "r²SCAN+rVV10", "program": "our DFT code", "energy_above_hull_meV_per_atom": 334, "magnetic_order": "none"}, "notes_on_the_results": {"notes": ["The remaining notes are on the crystal's structure and ground state.", "Its volume ends 6% smaller than in the measured structure from which it began. The calculation leaves out thermal and zero-point expansion."]}, "run_times": {"this_property": ["Our DFT code, r²SCAN+rVV10 single point with density of states (48 atoms, 4×4×4 k-mesh, 504-point k-mesh for the density of states): 86 s on 16 vCPUs (AMD EPYC)."]}}